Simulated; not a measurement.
{"formula": "Sr4AsSe2", "space_group": "Cmcm", "property": "band gap", "method": {"name": "HSE06, without phonons or spin–orbit coupling", "program": "dft", "known_error": "We have no test on such magnets, and in our tests on 44 magnetic insulators of 3d metals HSE06 missed the measured gap by 0.7 eV on average."}, "notes": ["Whether the gap is direct is judged in the zone of the magnetic cell, which is twice as large as the crystal's primitive cell and folds its bands.", "The remaining notes are on the crystal's structure and ground state.", "r²SCAN+rVV10 can choose the wrong magnetic order, or give one to a crystal that really has none."], "structure": {"cell": {"a": 4.392, "b": 14.277, "c": 14.703}, "sites": [["Sr", "4a", 0, 0, 0], ["Sr", "4c", 0, 0.4556, 0.25], ["Sr", "8f", 0, 0.2753, 0.6292], ["As", "4c", 0, 0.1135, 0.25], ["Se", "8f", 0, 0.3651, 0.0583]], "relaxed_in": "r²SCAN+rVV10", "starting_structure": "a calculated one from the Alexandria database"}, "values": {"band_gap_eV": 0.62, "gap_type": "indirect, but nearly direct", "least_direct_gap_eV": 0.64}, "ground_state": {"method": "r²SCAN+rVV10", "program": "dft", "energy_above_hull_meV_per_atom": 83, "band_gap_eV": 0.41, "magnetic_order": "antiferromagnetic"}, "notes_on_the_results": {"notes": ["The remaining notes are on the crystal's structure and ground state.", "Each spin is spread over several atoms or lies between them. The spin density's absolute value adds up to 0.89 μB per formula unit, and the moments within atomic spheres, without their signs, to 0.17. The state that counts as parallel spins has a net moment of 0.99 μB per formula unit."]}, "run_times": {"this_property": ["HSE06 single point with band energies (28 atoms, 6 k-points, bands at 7 k-points, spin-polarised): 2.5 min on 32 vCPUs (Intel Xeon)."]}}